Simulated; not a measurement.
{"formula": "ScB2", "space_group": "P6/mmm", "property": "phonon spectrum", "method": {"name": "harmonic phonons by finite displacements in r²SCAN", "program": "The DFT code for the forces and phonopy 4.13 for the interpolation, with our own scripts for the force constants and sums", "known_error": "In our tests on crystals that r²SCAN makes metals without moments, the entropy at 298 K was typically 2% from the measured one and at worst 13% too low (13 crystals), the highest optical frequency at Γ, without any longitudinal shift, typically 4% and at worst 14% (14), and the zone's boundary wasn't tested."}, "notes": ["The force constants are from frozen waves at 12 distinct wavevectors, on a superlattice that is at least 12 Å across.", "The electrons are smeared by 0.15 eV, which weakens any anomaly that comes from the Fermi surface.", "The sums over the modes are given whether or not the crystal survives to each temperature, and leave out anharmonicity, thermal expansion and the electrons' part.", "The k-points can move a metal's low modes far: in our tests a denser mesh raised one by half in one metal, and made a large imaginary one real in another.", "An instability that the Fermi surface causes between the calculated wavevectors could be missed, as could a weak one to a uniform strain.", "The Debye temperature is that of a Debye spectrum with the same mean frequency, and can lie far from the usual one, which rests on the sound waves.", "The dispersion's lines are in the reciprocal axes of the conventional cell, and run from Γ up to the wave that doubles the primitive cell. A point with * is interpolated, which is least sure for the lowest branches, and can make a real mode imaginary."], "structure": {"cell": {"a": 3.142, "c": 3.526}, "sites": [["Sc", "1a", 0, 0, 0], ["B", "2d", "1/3", "2/3", 0.5]], "relaxed_in": "r²SCAN", "starting_structure": "a measured one from the Crystallography Open Database"}, "values": {"has_imaginary_modes": false, "highest_frequency_cm-1": 799, "optical_frequencies_at_gamma_cm-1": [419, 419, 422, 619, 760, 760], "frequencies_at_zone_boundary_cm-1": {"L": [259, 283, 318, 496, 506, 552, 679, 685, 746], "A": [265, 265, 336, 336, 342, 454, 605, 799, 799], "M": [267, 278, 313, 483, 500, 562, 664, 704, 763]}, "dispersion_cm-1": {"(ζ, 0, 0)": {"ζ = 0": [0, 0, 0, 419, 419, 422, 619, 760, 760], "ζ = 1/8*": [108, 115, 167, 414, 432, 447, 610, 761, 775], "ζ = 1/4": [198, 205, 274, 418, 463, 527, 590, 749, 791], "ζ = 3/8*": [251, 260, 309, 458, 491, 570, 619, 720, 780], "ζ = 1/2": [267, 278, 313, 483, 500, 562, 664, 704, 763]}, "(ζ, ζ, 0)": {"ζ = 0": [0, 0, 0, 419, 419, 422, 619, 760, 760], "ζ = 1/6*": [220, 221, 293, 428, 499, 540, 580, 745, 782], "ζ = 1/4": [264, 267, 307, 482, 549, 579, 613, 714, 736], "ζ = 1/3*": [281, 286, 286, 520, 520, 639, 639, 673, 703], "ζ = 1/2": [267, 278, 313, 483, 500, 562, 664, 704, 763]}, "(0, 0, ζ)": {"ζ = 0": [0, 0, 0, 419, 419, 422, 619, 760, 760], "ζ = 1/8*": [84, 84, 118, 412, 412, 430, 616, 766, 766], "ζ = 1/4": [163, 163, 225, 391, 391, 447, 610, 779, 779], "ζ = 3/8*": [229, 229, 307, 360, 360, 455, 606, 793, 793], "ζ = 1/2": [265, 265, 336, 336, 342, 454, 605, 799, 799]}}, "density_of_states": {"bin_width_cm-1": 40, "percent_of_modes": [0, 0, 0, 1, 1, 3, 15, 12, 0, 1, 3, 7, 9, 9, 7, 4, 4, 7, 7, 8]}, "mean_frequency_cm-1": 488, "mean_frequency_by_element_cm-1": {"Sc": 280, "B": 592}, "debye_temperature_of_the_mean_frequency_K": 937, "widest_gap_cm-1": 0, "zero_point_energy_meV_per_atom": 90.8, "vibrational_free_energy_meV_per_atom": {"50 K": 91, "100 K": 91, "200 K": 87, "298 K": 79, "600 K": 21, "1000 K": -107}, "vibrational_entropy_J_per_K_mol_atoms": {"50 K": 0.1, "100 K": 1.1, "200 K": 5.7, "298 K": 11.1, "600 K": 24.7, "1000 K": 36.4}, "isochoric_heat_capacity_J_per_K_mol_atoms": {"50 K": 0.4, "100 K": 3.3, "200 K": 10.8, "298 K": 16.0, "600 K": 22.0, "1000 K": 23.8}, "isochoric_specific_heat_at_298_K_J_per_g_K": 0.72, "mean_on_site_force_constant_N_per_m": {"Sc": 220, "B": 234}, "rms_displacement_along_one_axis_at_298_K_Å": {"Sc": 0.052, "B": 0.061}, "rms_displacement_along_one_axis_at_0_K_Å": {"Sc": 0.038, "B": 0.053}, "rms_displacement_by_axis_at_298_K_Å": {"Sc": {"c": 0.054, "perpendicular to c": 0.051}, "B": {"c": 0.065, "perpendicular to c": 0.058}}}, "measured": ["Measured: Debye temperature 1020 K (AlB2 type).", "Measured: Debye temperature 790 K (calorimetric)."], "ground_state": {"method": "r²SCAN", "program": "dft", "energy_above_hull_meV_per_atom": 0, "magnetic_order": "none"}, "notes_on_the_results": {"notes": ["The zone's boundary is listed only where a wave doubles the cell. The softest mode there has 96% of its kinetic energy on Sc, and moves the atoms mostly along c. Sc moves furthest.", "The spectrum has no gap wider than 6 cm⁻¹."]}, "run_times": {"this_property": ["r²SCAN single point (3 atoms, 6,400 k-points): 4 s on 4 vCPUs (AMD EPYC).", "r²SCAN single point, 26 runs: from 8 s (3 atoms, 6,400 k-points) to 64 s (12 atoms, 1,600 k-points) on 16 vCPUs, summing to 16 min.", "phonopy, phonon spectrum and thermal properties from given force constants (3 atoms): 2 s on 4 vCPUs (AMD EPYC).", "phonopy, phonon density of states from given force constants (3 atoms): 1 s on 4 vCPUs (AMD EPYC).", "phonopy, phonon dispersion from given force constants (3 atoms): 2 s on 4 vCPUs (AMD EPYC).", "Together these used 4.3 vCPU-hours."]}}